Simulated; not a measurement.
{"formula": "WMoS4", "space_group": "Amm2", "property": "Pockels effect", "method": {"name": "r²SCAN perturbation theory for χ⁽²⁾, the Raman tensors and the Born charges, and r²SCAN+rVV10 finite displacements for the vibrations at Γ, in a clamped cell at 0 K and at low optical frequency", "program": "The DFT code, with our own scripts for combining those by Veithen, Gonze and Ghosez's formula", "known_error": "In our tests on three crystals whose gaps in r²SCAN are under 1.5 eV, CdSe's r was 0.9 times the measured one, GaAs's 1.4 times, and CuCl's had the wrong sign."}, "notes": ["r is in Voigt's notation, with x, y and z along a, b and c. Symmetry gives the entries that aren't listed, and all change sign in the inverted crystal.", "Each largest value is over all polarisations of the light and directions of the field. The field's sense, which isn't given, is the one that makes r positive, and its parts' signs follow that.", "A field E changes the refractive index n by −n³rE/2.", "The values leave out spin–orbit coupling.", "The remaining notes are on the crystal's structure and ground state.", "The gap in r²SCAN+rVV10 is typically 20 to 30% too narrow, by our tests."], "caution": "The crystal's structure or ground state is in some doubt; see the notes after the results.", "structure": {"cell": {"a": 3.179, "b": 12.642, "c": 5.488}, "sites": [["W", "2a", 0, 0, 0], ["Mo", "2b", 0.5, 0, 0.4978], ["S", "4d", 0, 0.1233, 0.3319], ["S", "4e", 0.5, 0.1231, 0.8329]], "relaxed_in": "r²SCAN+rVV10", "starting_structure": "a calculated one from the Open Quantum Materials Database"}, "values": {"largest_r_pm_per_V": 0.39, "largest_n3r_pm_per_V": 19.9, "largest_n3r_over_the_permittivity_along_the_field_pm_per_V": 1.48, "of_the_largest_r": {"light_polarised": "at θ = 61° from z and φ = 0° from x", "field": "at θ = 56° from z and φ = 0° from x", "electrons_part_pm_per_V": 0.32, "ions_part_pm_per_V": 0.07, "clamped_permittivity_along_the_field": 13.9, "vibrations_that_give_most": [{"frequency_cm-1": 381, "part_pm_per_V": 0.04, "kinetic_energy": "60% on S and 39% on Mo"}, {"frequency_cm-1": 372, "part_pm_per_V": 0.02, "kinetic_energy": "70% on S, 17% on Mo and 13% on W"}, {"frequency_cm-1": 346, "part_pm_per_V": 0.01, "kinetic_energy": "76% on S and 23% on W"}]}, "of_the_largest_n3r_over_the_permittivity": {"light_polarised": "at θ = 64° from z and φ = 2° from x", "field": "at θ = 60° from z and φ = −46° from x", "refractive_index": 3.717, "r_pm_per_V": 0.3, "electrons_part_pm_per_V": 0.25, "ions_part_pm_per_V": 0.06, "clamped_permittivity_along_the_field": 10.5, "vibrations_that_give_most": [{"frequency_cm-1": 381, "part_pm_per_V": 0.03, "kinetic_energy": "60% on S and 39% on Mo"}, {"frequency_cm-1": 372, "part_pm_per_V": 0.02, "kinetic_energy": "70% on S, 17% on Mo and 13% on W"}]}, "r_pm_per_V": {"r13": -0.38, "r51": -0.38, "r33": 0.32, "r23": 0.3, "r42": 0.11}, "electrons_parts_pm_per_V": {"r13": -0.3, "r51": -0.31, "r33": 0.2, "r23": 0.26, "r42": 0.1}, "ions_parts_pm_per_V": {"r13": -0.08, "r51": -0.07, "r33": 0.12, "r23": 0.04, "r42": 0.01}, "refractive_indices_for_light_polarised": {"along a": 3.725, "along b": 2.306, "along c": 3.695}}, "ground_state": {"method": "r²SCAN+rVV10", "program": "dft", "energy_above_hull_meV_per_atom": 3, "magnetic_order": "none"}, "notes_on_the_results": {"notes": ["The electrons' response keeps r²SCAN's own gap, which is about 1.3 eV on its k-mesh, though a mesh can miss the band edges. The cell is clamped, as above its acoustic resonances, so the part that a piezoelectric strain adds is left out.", "The product n³r is largest for about the same light and field as r.", "The remaining notes are on the crystal's structure and ground state.", "In a separate calculation of its elastic constants at 0 K, a strain lowered the structure's energy, so it came out mechanically unstable. These values are for it undistorted.", "The crystal's relaxation moved far from the starting structure."]}, "run_times": {"this_property": ["r²SCAN DFPT Raman tensors and χ⁽²⁾ with their ground state (6 atoms, 175 k-points, 832-point k-mesh for the density and further k-points of its own for the field's response): 95 s on 16 vCPUs (AMD EPYC).", "r²SCAN+rVV10 finite-difference Γ-point phonons with their ground state (6 atoms, 168 k-points): 31 s on 16 vCPUs (AMD EPYC).", "r²SCAN DFPT permittivity and Born charges with their ground state (6 atoms, 168 k-points, further k-points of its own for the field's response): 8 s on 16 vCPUs (AMD EPYC).", "Together these used 36 vCPU-minutes."]}}